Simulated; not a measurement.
{"formula": "Cd6TiO8", "space_group": "Fm-3m", "property": "Bader charges", "method": {"name": "r²SCAN, with Bader's analysis of the density", "program": "our DFT code", "known_error": "In our tests on over 100 crystals, our DFT code's and VASP's mean charges of an element differed by 0.01 e in the median, and by about 0.3 e at most, in perchlorates, where our DFT code's match a calculation with all the electrons."}, "notes": ["A Bader charge is not an oxidation state: in a salt it's usually smaller, and in an alloy it also counts how the atoms share the space.", "Our own script averages the atoms' charges, and gives any maximum of the density on a bond between two like atoms of a non-metal or metalloid to those atoms."], "values": {"mean_charges_e": {"Cd": 1.28, "Ti": 2.35, "O": -1.26}, "mean_basin_volumes_Å3": {"Cd": 14.5, "Ti": 6.8, "O": 13.3}}, "structure": {"cell": {"a": 9.302}, "sites": [["Cd", "24d", 0, 0.25, 0.25], ["Ti", "4a", 0, 0, 0], ["O", "8c", 0.25, 0.25, 0.25], ["O", "24e", 0.2144, 0, 0]], "relaxed_in": "r²SCAN", "starting_structure": "a calculated one from the Alexandria database"}, "ground_state": {"method": "r²SCAN", "program": "our DFT code", "energy_above_hull_meV_per_atom": 52, "magnetic_order": "none"}, "notes_on_the_results": {"notes": ["The remaining notes are on the crystal's structure and ground state.", "At its size, the gap in r²SCAN is typically 20 to 40% too narrow, by our tests, and can be under half the real one."]}, "run_times": {"this_property": ["Our DFT code, r²SCAN single point with Bader charges (15 atoms, 6×6×6 k-mesh): 20 s on 4 vCPUs (Intel Xeon)."]}}